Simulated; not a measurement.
{"material": "Pm-3m NiAl(111) on P4/nmm HfSiS(001)", "family": "joints between two conductors", "design": {"substrate": "HfSiS", "film": "NiAl", "fit": 1}, "method": "One abrupt interface between two stoichiometric slabs in vacuum, at 0 K, with the film strained to the substrate. Indices are on the axes of each space group's standard setting. Each crystal was relaxed beforehand in r²SCAN+rVV10 in VASP. The learned potential PET-MAD ranked its faces and endings, and with D3 chose the arrangement, and but for magnetic metals and some other magnets set the film's thinning and inner displacements and each slab's far face, which DFT holds as they are. r²SCAN+rVV10 in our DFT code (PAW, 480 eV, dipole correction) relaxed up to 6 Å on each side of the interface, and the same atoms of each slab alone, for up to three pairs of endings. The values are those of the pair with the highest work of separation less the cost of its two cuts, which is the potential's less what the bare slabs gain in DFT.", "check_against_measurements": {"summary": "The works were compared with published values for 30 pairs. The 6 pairs of solid elements, whose values rest on estimated surface energies, were 0.27 J/m² off (root mean square), but the 24 of a metal on a carbide, nitride or boride, mostly measured as liquid drops and then raised by 28% (the median by which the solid metals' calculated surface energies exceed their liquids' measured surface tensions), were 1.3 J/m² too high on average, and their differences hardly beat predicting none (1.15 against 1.26 J/m²). The work functions of 41 faces, nearly all of elements, were 0.31 eV off, and 0.11 eV too low on average. Works between other compounds, and the distance, are unchecked. About a fifth of the library was added after this comparison: most of its magnets, ordered alloys and semimetals, every crystal of over 24 atoms, and those with Pr, Nd or a noble gas.", "properties": {"work of separation": {"bar": "missed, with an error in a change of 1.18 J/m², against a bar of 0.45 and 1.44 for predicting no change", "least_change_taken_as_resolved": "1.45 J/m²"}, "contact potential": {"bar": "missed, with an error in a change of 0.41 eV, against a bar of 0.30 and 0.82 for predicting no change", "least_change_taken_as_resolved": "0.45 eV"}}}, "warnings": ["Nothing tests how far the two crystals would react in time, or whether this interface could be grown. Other faces, endings or oxygen contents can give very different values."], "caution": "Some of these results are doubtful; see the notes after them.", "substrate": {"formula": "HfSiS", "space_group": "P4/nmm", "lattice_lengths_A": [3.515, 3.515, 7.999], "face": "(001)", "cells_in_the_ending": 1, "outer_planes_before_relaxing": "S, Hf at 0.9 Å", "on_the_relaxed_bare_face": "each element's outermost atom lies at a depth of 0.0 Å for S, 1.0 Å for Hf and 3.1 Å for Si", "bare_work_function_eV": 4.73}, "film": {"formula": "NiAl", "space_group": "Pm-3m", "lattice_lengths_A": [2.857, 2.857, 2.857], "face": "(111)", "cells_in_the_ending": 1, "outer_planes_before_relaxing": "Ni, Al at 0.8 Å, Ni at 1.6 Å, Al at 2.5 Å", "on_the_relaxed_bare_face": "each element's outermost atom lies at a depth of 0.0 Å for Ni and 0.5 Å for Al", "note": "The lattice lengths are the unstrained crystal's, and the bare levels the strained film's.", "bare_work_function_eV": 4.43}, "fit": "7 cells of NiAl(111) on 8 of HfSiS(001), with [1-21] along [100], in 98.8 Å² and 194 atoms; the film is strained by +0.4% and −0.6% in the plane and +0.2% along its normal", "values": {"work_of_separation_J_per_m2": 1.59, "shortest_distance_across_A": 2.1, "contact_potential_eV": -0.31}, "standard_errors": {}, "definitions": {"work_of_separation_J_per_m2": "The energy to part the interface into two relaxed slabs, with the film still strained.", "shortest_distance_across_A": "The shortest distance between an atom of the substrate and one of the film.", "contact_potential_eV": "The film's work function less the substrate's, on the bare faces that join."}, "search": ["the learned potential PET-MAD, with D3's dispersion, relaxed 32 placings of 2 pairs of endings, and has a work of separation of 1.72 J/m² for this one", "HfSiS ends, before relaxing and in one cell of its face, in S, Hf at 0.9 Å", "NiAl ends, before relaxing and in one cell of its face, in Ni, Al at 0.8 Å, Ni at 1.6 Å, Al at 2.5 Å"], "other_endings": ["in the same DFT with NiAl ending in Al, Ni at 0.8 Å, Al at 1.6 Å, Ni at 2.5 Å, which ranks 0.55 J/m² behind: contact potential −0.46 eV and work of separation 1.05 J/m², with a bare work function of 4.28 eV for NiAl and Al–S nearest across (its joined cell's furthest atom, of Ni, moved 0.17 Å)"], "bonding": "shortest distance across 2.10 Å (Ni–S, the film's atom first); contacts within 1.17 times their covalent radii and 0.7 Å of both atoms' shortest: Ni–S 8.1 per nm² at 2.10–2.34 Å", "structure": {"cell_A": [[-7.03, 0.0, 0.0], [-3.515, -14.059, 0.0], [0.0, 0.0, 40.32]], "symbols": "S Hf Si Si Hf S S Hf Si Si Hf S S Hf Si Si Hf S S Hf Si Si Hf S S Hf Si Si Hf S S Hf Si Si Hf S S Hf Si Si Hf S S Hf Si Si Hf S S Hf Si Si Hf S S Hf Si Si Hf S S Hf Si Si Hf S S Hf Si Si Hf S S Hf Si Si Hf S S Hf Si Si Hf S S Hf Si Si Hf S S Hf Si Si Hf S Al Ni Al Ni Al Ni Al Ni Al Ni Al Ni Al Ni Al Ni Al Ni Al Ni Al Ni Al Ni Al Ni Al Ni Al Ni Al Ni Al Ni Al Ni Al Ni Al Ni Al Ni Al Ni Al Ni Al Ni Al Ni Al Ni Al Ni Al Ni Al Ni Al Ni Al Ni Al Ni Al Ni Al Ni Al Ni Al Ni Al Ni Al Ni Al Ni Al Ni Al Ni Al Ni Al Ni Al Ni Al Ni Al Ni Al Ni Al Ni Al Ni", "substrate_atoms": 96, "positions_from_the_learned_potential_A": [[-5.27, -10.54, 6.93], [-7.03, -8.79, 7.9], [-7.03, -10.54, 10.01], [-5.27, -8.79, 10.02], [-5.27, -10.54, 12.14], [-7.03, -8.79, 13.03], [-5.27, -10.54, 14.96], [-7.03, -8.79, 15.85], [-7.03, -10.55, 17.97], [-5.27, -8.78, 17.97], [-5.27, -10.52, 20.1], [-7.02, -8.77, 20.93], [-5.27, -7.03, 6.93], [-7.03, -5.27, 7.9], [-7.03, -7.03, 10.01], [-5.27, -5.27, 10.02], [-5.27, -7.03, 12.14], [-7.03, -5.27, 13.03], [-5.27, -7.03, 14.96], [-7.03, -5.27, 15.85], [-7.03, -7.03, 17.96], [-5.27, -5.27, 17.97], [-5.26, -7.03, 20.07], [-7.02, -5.29, 20.93], [-5.27, -3.51, 6.93], [-7.03, -1.76, 7.9], [-7.03, -3.51, 10.01], [-5.27, -1.76, 10.02], [-5.27, -3.51, 12.14], [-7.03, -1.76, 13.03], [-5.27, -3.51, 14.96], [-7.03, -1.76, 15.85], [-7.03, -3.51, 17.97], [-5.27, -1.76, 17.99], [-5.27, -3.54, 20.09], [-7.03, -1.76, 20.99], [-8.79, -10.54, 6.93], [-3.51, -8.79, 7.9], [-3.52, -10.54, 10.01], [-8.79, -8.79, 10.02], [-8.79, -10.54, 12.14], [-3.51, -8.79, 13.03], [-8.79, -10.54, 14.96], [-3.51, -8.79, 15.85], [-3.52, -10.54, 17.98], [-8.79, -8.79, 17.97], [-8.79, -10.53, 20.1], [-3.49, -8.74, 21.08], [-1.76, -7.03, 6.93], [-3.51, -5.27, 7.9], [-3.52, -7.03, 10.01], [-1.76, -5.27, 10.02], [-1.76, -7.03, 12.14], [-3.51, -5.27, 13.03], [-1.76, -7.03, 14.96], [-3.51, -5.27, 15.85], [-3.51, -7.03, 17.97], [-1.76, -5.27, 17.97], [-1.76, -7.03, 20.07], [-3.49, -5.32, 21.08], [-1.76, -3.51, 6.93], [-3.51, -1.76, 7.9], [-3.52, -3.51, 10.01], [-1.76, -1.76, 10.02], [-1.76, -3.51, 12.14], [-3.51, -1.76, 13.03], [-1.76, -3.51, 14.96], [-3.51, -1.76, 15.85], [-3.52, -3.52, 17.98], [-1.76, -1.76, 17.99], [-1.76, -3.53, 20.1], [-3.51, -1.82, 21.03], [-5.27, -14.06, 6.93], [-7.03, -12.3, 7.9], [-7.03, -14.06, 10.01], [-5.27, -12.3, 10.02], [-1.76, 0.0, 12.14], [-7.03, -12.3, 13.03], [-1.76, 0.0, 14.96], [-7.03, -12.3, 15.85], [-3.52, -0.0, 17.99], [-5.27, -12.3, 17.99], [-5.27, -14.06, 20.12], [-7.03, -12.3, 20.99], [-8.79, -14.06, 6.93], [-3.51, -12.3, 7.9], [-3.52, -14.06, 10.01], [-8.79, -12.3, 10.02], [-5.27, 0.0, 12.14], [-3.51, -12.3, 13.03], [-5.27, 0.0, 14.96], [-3.51, -12.3, 15.85], [-3.52, -14.05, 17.99], [-8.79, -12.3, 17.99], [-5.27, -0.01, 20.12], [-3.51, -12.24, 21.03], [-4.52, -1.01, 33.39], [-6.85, -13.06, 32.58], [-9.2, -13.06, 31.89], [-4.51, -1.01, 30.96], [-6.84, -13.06, 30.16], [-9.18, -13.06, 29.35], [-4.49, -1.01, 28.51], [-6.82, -13.06, 27.7], [-9.16, -13.07, 26.87], [-4.46, -1.03, 26.07], [-6.8, -13.06, 25.26], [-9.14, -13.08, 24.4], [-4.45, -1.03, 23.56], [-6.76, -13.1, 22.94], [-1.0, -3.02, 33.39], [-6.85, -1.01, 32.58], [-2.17, -1.01, 31.89], [-0.99, -3.02, 30.96], [-6.84, -1.01, 30.16], [-2.15, -1.01, 29.35], [-0.97, -3.02, 28.51], [-6.82, -1.01, 27.7], [-2.13, -1.0, 26.87], [-0.95, -2.99, 26.07], [-6.8, -1.01, 25.26], [-2.11, -0.98, 24.4], [-0.95, -2.99, 23.56], [-6.77, -0.97, 22.94], [-8.03, -7.03, 33.39], [-6.85, -5.03, 32.58], [-2.17, -5.03, 31.89], [-8.02, -7.04, 30.96], [-6.84, -5.03, 30.16], [-2.15, -5.03, 29.35], [-8.0, -7.04, 28.51], [-6.82, -5.03, 27.71], [-2.13, -5.03, 26.85], [-8.0, -7.04, 26.06], [-6.82, -5.02, 25.29], [-2.13, -5.02, 24.37], [-7.99, -7.03, 23.56], [-6.8, -5.0, 23.0], [-4.52, -5.03, 33.39], [-3.34, -3.02, 32.58], [-5.68, -3.02, 31.89], [-4.51, -5.03, 30.96], [-3.33, -3.02, 30.16], [-5.66, -3.02, 29.35], [-4.49, -5.03, 28.51], [-3.3, -3.02, 27.69], [-5.64, -3.02, 26.86], [-4.45, -5.04, 26.06], [-3.29, -3.02, 25.21], [-5.63, -3.03, 24.39], [-4.48, -5.03, 23.56], [-3.26, -3.03, 22.83], [-8.03, -11.05, 33.39], [-6.85, -9.04, 32.58], [-9.2, -9.04, 31.89], [-8.02, -11.05, 30.96], [-6.84, -9.04, 30.16], [-9.18, -9.05, 29.35], [-8.0, -11.05, 28.51], [-6.82, -9.04, 27.71], [-9.16, -9.05, 26.85], [-7.98, -11.08, 26.07], [-6.81, -9.04, 25.29], [-9.16, -9.05, 24.37], [-7.98, -11.08, 23.56], [-6.8, -9.06, 23.0], [-4.52, -9.04, 33.39], [-3.34, -7.03, 32.58], [-5.68, -7.04, 31.89], [-4.51, -9.05, 30.96], [-3.33, -7.04, 30.16], [-5.66, -7.04, 29.35], [-4.49, -9.04, 28.51], [-3.3, -7.04, 27.68], [-5.64, -7.04, 26.86], [-4.45, -9.03, 26.06], [-3.3, -7.03, 25.16], [-5.63, -7.03, 24.37], [-4.48, -9.03, 23.56], [-3.3, -7.03, 22.67], [-4.52, -13.06, 33.39], [-3.34, -11.05, 32.58], [-5.68, -11.05, 31.89], [-4.51, -13.06, 30.96], [-3.33, -11.05, 30.16], [-5.66, -11.05, 29.35], [-4.49, -13.06, 28.51], [-3.3, -11.05, 27.69], [-5.64, -11.05, 26.86], [-4.46, -13.04, 26.07], [-3.29, -11.05, 25.21], [-5.63, -11.03, 24.38], [-4.45, -13.03, 23.55], [-3.26, -11.01, 22.82]], "relaxed_positions_A": [[-5.27, -10.54, 6.93], [-7.03, -8.79, 7.9], [-7.03, -10.54, 10.01], [-5.27, -8.79, 10.02], [-5.27, -10.54, 12.14], [-7.03, -8.79, 13.03], [-5.27, -10.54, 14.96], [-7.03, -8.79, 15.85], [-7.02, -10.55, 17.99], [-5.27, -8.79, 17.98], [-5.27, -10.51, 20.11], [-7.02, -8.77, 20.96], [-5.27, -7.03, 6.93], [-7.03, -5.27, 7.9], [-7.03, -7.03, 10.01], [-5.27, -5.27, 10.02], [-5.27, -7.03, 12.14], [-7.03, -5.27, 13.03], [-5.27, -7.03, 14.96], [-7.03, -5.27, 15.85], [-7.02, -7.03, 17.97], [-5.27, -5.27, 17.98], [-5.26, -7.03, 20.08], [-7.02, -5.29, 20.96], [-5.27, -3.51, 6.93], [-7.03, -1.76, 7.9], [-7.03, -3.51, 10.01], [-5.27, -1.76, 10.02], [-5.27, -3.51, 12.14], [-7.03, -1.76, 13.03], [-5.27, -3.51, 14.96], [-7.03, -1.76, 15.85], [-7.03, -3.51, 17.99], [-5.27, -1.76, 18.01], [-5.27, -3.55, 20.11], [-7.03, -1.76, 21.02], [-8.79, -10.54, 6.93], [-3.51, -8.79, 7.9], [-3.52, -10.54, 10.01], [-8.79, -8.79, 10.02], [-8.79, -10.54, 12.14], [-3.51, -8.79, 13.03], [-8.79, -10.54, 14.96], [-3.51, -8.79, 15.85], [-3.51, -10.54, 18.0], [-8.79, -8.79, 17.99], [-8.78, -10.53, 20.13], [-3.5, -8.72, 21.11], [-1.76, -7.03, 6.93], [-3.51, -5.27, 7.9], [-3.52, -7.03, 10.01], [-1.76, -5.27, 10.02], [-1.76, -7.03, 12.14], [-3.51, -5.27, 13.03], [-1.76, -7.03, 14.96], [-3.51, -5.27, 15.85], [-3.51, -7.03, 17.98], [-1.76, -5.27, 17.99], [-1.76, -7.03, 20.09], [-3.5, -5.34, 21.11], [-1.76, -3.51, 6.93], [-3.51, -1.76, 7.9], [-3.52, -3.51, 10.01], [-1.76, -1.76, 10.02], [-1.76, -3.51, 12.14], [-3.51, -1.76, 13.03], [-1.76, -3.51, 14.96], [-3.51, -1.76, 15.85], [-3.51, -3.52, 18.0], [-1.76, -1.76, 18.01], [-1.76, -3.53, 20.13], [-3.51, -1.83, 21.06], [-5.27, -14.06, 6.93], [-7.03, -12.3, 7.9], [-7.03, -14.06, 10.01], [-5.27, -12.3, 10.02], [-1.76, 0.0, 12.14], [-7.03, -12.3, 13.03], [-1.76, 0.0, 14.96], [-7.03, -12.3, 15.85], [-3.51, -0.0, 18.01], [-5.27, -12.3, 18.01], [-5.27, -14.05, 20.15], [-7.03, -12.3, 21.02], [-8.79, -14.06, 6.93], [-3.51, -12.3, 7.9], [-3.52, -14.06, 10.01], [-8.79, -12.3, 10.02], [-5.27, 0.0, 12.14], [-3.51, -12.3, 13.03], [-5.27, 0.0, 14.96], [-3.51, -12.3, 15.85], [-3.51, -14.06, 18.01], [-8.79, -12.3, 18.01], [-5.27, -0.01, 20.15], [-3.51, -12.23, 21.06], [-4.52, -1.01, 33.46], [-6.86, -13.06, 32.65], [-9.2, -13.06, 31.95], [-4.51, -1.01, 31.02], [-6.84, -13.06, 30.22], [-9.18, -13.06, 29.41], [-4.49, -1.01, 28.57], [-6.83, -13.06, 27.75], [-9.16, -13.07, 26.93], [-4.46, -1.04, 26.11], [-6.81, -13.06, 25.31], [-9.15, -13.09, 24.47], [-4.47, -1.04, 23.61], [-6.79, -13.13, 22.97], [-1.0, -3.02, 33.46], [-6.86, -1.01, 32.65], [-2.17, -1.01, 31.95], [-1.0, -3.02, 31.02], [-6.84, -1.01, 30.22], [-2.15, -1.01, 29.41], [-0.97, -3.02, 28.57], [-6.83, -1.0, 27.75], [-2.13, -1.0, 26.93], [-0.96, -2.98, 26.12], [-6.81, -1.01, 25.31], [-2.12, -0.98, 24.47], [-0.97, -2.97, 23.6], [-6.79, -0.94, 22.97], [-8.03, -7.03, 33.46], [-6.86, -5.03, 32.65], [-2.17, -5.03, 31.95], [-8.03, -7.04, 31.02], [-6.84, -5.03, 30.22], [-2.15, -5.03, 29.41], [-8.0, -7.04, 28.57], [-6.83, -5.02, 27.76], [-2.14, -5.02, 26.91], [-8.01, -7.03, 26.1], [-6.83, -5.02, 25.34], [-2.15, -5.01, 24.43], [-8.01, -7.03, 23.59], [-6.82, -4.98, 23.03], [-4.52, -5.03, 33.46], [-3.34, -3.02, 32.65], [-5.68, -3.02, 31.95], [-4.51, -5.03, 31.02], [-3.33, -3.02, 30.22], [-5.67, -3.02, 29.41], [-4.49, -5.03, 28.57], [-3.31, -3.02, 27.73], [-5.65, -3.02, 26.92], [-4.46, -5.04, 26.11], [-3.3, -3.02, 25.26], [-5.64, -3.03, 24.46], [-4.5, -5.03, 23.61], [-3.29, -3.05, 22.87], [-8.03, -11.05, 33.46], [-6.86, -9.04, 32.65], [-9.2, -9.04, 31.95], [-8.03, -11.05, 31.02], [-6.84, -9.04, 30.22], [-9.18, -9.04, 29.41], [-8.0, -11.05, 28.57], [-6.83, -9.04, 27.76], [-9.17, -9.05, 26.91], [-7.99, -11.08, 26.12], [-6.83, -9.04, 25.34], [-9.17, -9.06, 24.43], [-8.0, -11.09, 23.6], [-6.82, -9.09, 23.03], [-4.52, -9.04, 33.46], [-3.34, -7.03, 32.65], [-5.68, -7.04, 31.95], [-4.51, -9.05, 31.02], [-3.33, -7.04, 30.22], [-5.67, -7.04, 29.41], [-4.49, -9.04, 28.57], [-3.31, -7.03, 27.72], [-5.66, -7.03, 26.91], [-4.46, -9.03, 26.11], [-3.31, -7.03, 25.21], [-5.66, -7.03, 24.44], [-4.5, -9.03, 23.61], [-3.32, -7.03, 22.73], [-4.52, -13.06, 33.46], [-3.34, -11.05, 32.65], [-5.68, -11.05, 31.95], [-4.51, -13.06, 31.02], [-3.33, -11.05, 30.22], [-5.67, -11.05, 29.41], [-4.49, -13.06, 28.57], [-3.31, -11.05, 27.73], [-5.65, -11.04, 26.92], [-4.46, -13.03, 26.11], [-3.3, -11.05, 25.26], [-5.64, -11.03, 24.46], [-4.47, -13.03, 23.61], [-3.29, -11.01, 22.87]], "largest_force_eV_per_A": 0.013}, "notes_on_the_results": {"warnings": ["HfSiS has few states at its Fermi level, which its faces, strain or doping can therefore move, and it's calculated without spin–orbit coupling."]}, "run_times": ["structure search with the learned potential PET-MAD and D3 (194 atoms): 250 s on 16 vCPUs (AMD EPYC).", "r²SCAN+rVV10 relaxation of a slab in our DFT code, 5 runs (96 to 194 atoms): 89 to 1,362 s each on 16 vCPUs (AMD EPYC, Intel Xeon).", "r²SCAN+rVV10 single point of a slab in our DFT code, 2 runs (194 atoms): 737 to 1,210 s each on 60 vCPUs (AMD EPYC, Intel Xeon).", "r²SCAN+rVV10 single point of a slab in our DFT code, 3 runs (96 to 98 atoms): 170 to 428 s each on 16 vCPUs (Intel Xeon)."]}